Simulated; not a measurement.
{"formula": "C16H12F3NO3", "space_group": "P-1", "property": "electric field gradients and quadrupole couplings", "method": {"name": "r²SCAN+rVV10", "program": "dft", "known_error": "In our tests on 74 crystals, 83 quadrupole couplings of various elements lay typically 10% from the measured ones, and within 25% four times in five, though small ones can be far off."}, "notes": ["The gradients are for atoms at rest. Vzz is the tensor's principal value of largest size. A coupling is the size of eQVzz/h, for the isotope's tabulated quadrupole moment Q (Stone, IAEA, INDC(NDS)-0833, 2021). A site's number counts its element's sites in the structure's order.", "Our tests had no ²H, and no ¹⁴N in a molecule. Where water or a CH₃, NH₃ or NH₄ group turns, a measured coupling is an average, and can be far smaller.", "The remaining notes are on the crystal's structure and ground state.", "In a crystal of molecules, the gap in r²SCAN+rVV10 was typically 35 to 45% narrower than by G₀W₀ in our tests."], "caution": "Some of these results are doubtful; see the notes after them.", "structure": {"cell": {"a": 6.795, "b": 9.66, "c": 11.001, "alpha": 97.33, "beta": 106.62, "gamma": 99.61}, "sites": [["C", "2i", 0.0304, 0.042, 0.2776], ["C", "2i", 0.0418, 0.2102, 0.7214], ["C", "2i", 0.0404, 0.929, 0.3451], ["C", "2i", 0.0706, 0.986, 0.856], ["C", "2i", 0.1326, 0.1889, 0.3443], ["C", "2i", 0.1316, 0.2395, 0.8562], ["C", "2i", 0.1506, 0.1243, 0.9224], ["C", "2i", 0.1966, 0.3874, 0.922], ["C", "2i", 0.2588, 0.4324, 0.0509], ["C", "2i", 0.2836, 0.6434, 0.6136], ["C", "2i", 0.3174, 0.5808, 0.1144], ["C", "2i", 0.3333, 0.6965, 0.0493], ["C", "2i", 0.3625, 0.6117, 0.2492], ["C", "2i", 0.3941, 0.8336, 0.1187], ["C", "2i", 0.4015, 0.796, 0.6888], ["C", "2i", 0.4214, 0.7513, 0.3132], ["H", "2i", 0.0304, 0.2986, 0.6701], ["H", "2i", 0.082, 0.896, 0.9052], ["H", "2i", 0.1208, 0.9496, 0.4484], ["H", "2i", 0.1997, 0.2033, 0.4508], ["H", "2i", 0.1858, 0.4656, 0.8591], ["H", "2i", 0.2307, 0.1445, 0.0255], ["H", "2i", 0.2637, 0.3556, 0.115], ["H", "2i", 0.3053, 0.6823, 0.9461], ["H", "2i", 0.3472, 0.526, 0.3026], ["H", "2i", 0.414, 0.928, 0.0763], ["H", "2i", 0.4521, 0.7827, 0.4162], ["H", "2i", 0.4836, 0.9657, 0.2999], ["O", "2i", 0.1473, 0.2901, 0.2896], ["O", "2i", 0.4355, 0.88, 0.6145], ["O", "2i", 0.4464, 0.8192, 0.8074], ["N", "2i", 0.4373, 0.8584, 0.2476], ["F", "2i", 0.0967, 0.6472, 0.5299], ["F", "2i", 0.2461, 0.5523, 0.6908], ["F", "2i", 0.3931, 0.5859, 0.5437]], "relaxed_in": "r²SCAN+rVV10", "starting_structure": "a measured one from the Crystallography Open Database"}, "values": {"sites": {"C1": {"Vzz_1e21_V_per_m2": 2.66, "asymmetry": 0.25}, "C2": {"Vzz_1e21_V_per_m2": 3.07, "asymmetry": 0.11}, "C3": {"Vzz_1e21_V_per_m2": 3.42, "asymmetry": 0.07}, "C4": {"Vzz_1e21_V_per_m2": 3.47, "asymmetry": 0.09}, "C5": {"Vzz_1e21_V_per_m2": 5.03, "asymmetry": 0.14}, "C6": {"Vzz_1e21_V_per_m2": 3.22, "asymmetry": 0.23}, "C7": {"Vzz_1e21_V_per_m2": 3.17, "asymmetry": 0.17}, "C8": {"Vzz_1e21_V_per_m2": 3.46, "asymmetry": 0.36}, "C9": {"Vzz_1e21_V_per_m2": 2.86, "asymmetry": 0.53}, "C10": {"Vzz_1e21_V_per_m2": -4.6, "asymmetry": 0.01}, "C11": {"Vzz_1e21_V_per_m2": 3.99, "asymmetry": 0.1}, "C12": {"Vzz_1e21_V_per_m2": 2.94, "asymmetry": 0.22}, "C13": {"Vzz_1e21_V_per_m2": 3.08, "asymmetry": 0.2}, "C14": {"Vzz_1e21_V_per_m2": -3.29, "asymmetry": 0.82}, "C15": {"Vzz_1e21_V_per_m2": 3.08, "asymmetry": 0.24}, "C16": {"Vzz_1e21_V_per_m2": -3.4, "asymmetry": 0.85}, "H1": {"Vzz_1e21_V_per_m2": 2.84, "asymmetry": 0.07, "isotope": "2H", "quadrupole_coupling_size_MHz": 0.196, "highest_NQR_line_MHz": 0.15}, "H2": {"Vzz_1e21_V_per_m2": 2.87, "asymmetry": 0.04, "isotope": "2H", "quadrupole_coupling_size_MHz": 0.198, "highest_NQR_line_MHz": 0.151}, "H3": {"Vzz_1e21_V_per_m2": 2.79, "asymmetry": 0.06, "isotope": "2H", "quadrupole_coupling_size_MHz": 0.193, "highest_NQR_line_MHz": 0.147}, "H4": {"Vzz_1e21_V_per_m2": 2.46, "asymmetry": 0.04, "isotope": "2H", "quadrupole_coupling_size_MHz": 0.17, "highest_NQR_line_MHz": 0.129}, "H5": {"Vzz_1e21_V_per_m2": 2.8, "asymmetry": 0.07, "isotope": "2H", "quadrupole_coupling_size_MHz": 0.194, "highest_NQR_line_MHz": 0.149}, "H6": {"Vzz_1e21_V_per_m2": 2.76, "asymmetry": 0.07, "isotope": "2H", "quadrupole_coupling_size_MHz": 0.191, "highest_NQR_line_MHz": 0.146}, "H7": {"Vzz_1e21_V_per_m2": 2.74, "asymmetry": 0.1, "isotope": "2H", "quadrupole_coupling_size_MHz": 0.19, "highest_NQR_line_MHz": 0.147}, "H8": {"Vzz_1e21_V_per_m2": 2.77, "asymmetry": 0.07, "isotope": "2H", "quadrupole_coupling_size_MHz": 0.191, "highest_NQR_line_MHz": 0.147}, "H9": {"Vzz_1e21_V_per_m2": 2.75, "asymmetry": 0.07, "isotope": "2H", "quadrupole_coupling_size_MHz": 0.19, "highest_NQR_line_MHz": 0.146}, "H10": {"Vzz_1e21_V_per_m2": 2.78, "asymmetry": 0.05, "isotope": "2H", "quadrupole_coupling_size_MHz": 0.192, "highest_NQR_line_MHz": 0.147}, "H11": {"Vzz_1e21_V_per_m2": 2.63, "asymmetry": 0.07, "isotope": "2H", "quadrupole_coupling_size_MHz": 0.181, "highest_NQR_line_MHz": 0.14}, "H12": {"Vzz_1e21_V_per_m2": 1.66, "asymmetry": 0.23, "isotope": "2H", "quadrupole_coupling_size_MHz": 0.114, "highest_NQR_line_MHz": 0.092}, "O1": {"Vzz_1e21_V_per_m2": -18.0, "asymmetry": 0.34, "isotope": "17O", "quadrupole_coupling_size_MHz": 11.1, "highest_NQR_line_MHz": 3.27}, "O2": {"Vzz_1e21_V_per_m2": -11.2, "asymmetry": 0.71, "isotope": "17O", "quadrupole_coupling_size_MHz": 6.92, "highest_NQR_line_MHz": 1.92}, "O3": {"Vzz_1e21_V_per_m2": -14.1, "asymmetry": 0.2, "isotope": "17O", "quadrupole_coupling_size_MHz": 8.75, "highest_NQR_line_MHz": 2.61}, "N": {"Vzz_1e21_V_per_m2": 2.41, "asymmetry": 0.72, "Vzz_axis": "at 89° to the line to its nearest atom, an H", "isotope": "14N", "quadrupole_coupling_size_MHz": 1.19, "highest_NQR_line_MHz": 1.11}, "F1": {"Vzz_1e21_V_per_m2": 27.2, "asymmetry": 0.04}, "F2": {"Vzz_1e21_V_per_m2": 27.0, "asymmetry": 0.06}, "F3": {"Vzz_1e21_V_per_m2": 27.0, "asymmetry": 0.04}}}, "ground_state": {"method": "r²SCAN+rVV10", "program": "dft", "energy_above_hull_meV_per_atom": 278, "magnetic_order": "none"}, "notes_on_the_results": {"notes": ["By Löwdin's projections, N's p orbital along the axis of Vzz holds 1.18 electrons, and the two across it 1.36 each on average. These counts move charge from anions to cations, so they compare only between sites with like neighbours, and to about 0.03 electron. In our tests an imbalance of under 0.2 electron followed the gradient poorly.", "Where the asymmetry is near 1, Vzz's sign and axis say little.", "The remaining notes are on the crystal's structure and ground state.", "Its volume ends 5% smaller than in the measured structure from which it began. The calculation leaves out thermal and zero-point expansion."]}, "run_times": {"this_property": ["r²SCAN+rVV10 single point with electric field gradients (70 atoms, 60 k-points): 27 s on 16 vCPUs (AMD EPYC).", "r²SCAN+rVV10 single point (70 atoms, 60 k-points): 38 s on 16 vCPUs (AMD EPYC).", "Together these used 17 vCPU-minutes."]}}